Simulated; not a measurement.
{"material": "amorphous Ba₀.₅Ge₀.₅O₁.₀₉N₀.₂₇ on GaN", "family": "amorphous insulators on GaN and silicon carbide", "design": {"channel": "GaN", "host": "Ba", "guest": "Ge", "share": 0.5, "nitrogen": 0.2}, "what": "one periodic stack of amorphous Ba₀.₅Ge₀.₅O₁.₀₉N₀.₂₇ and GaN(0001), with two interfaces", "formula": "Ba23Ga120Ge23H18N134O57", "method": "Quenched from the melt with the learned potential PET-MAD, and partly relaxed in r²SCAN with the channel's inner planes held. The barriers use this stack's line-up, HSE06 edges for the channel, and dielectric-dependent PBE0 edges for the vibrating glass. The channel is two mirrored halves, whose backs are capped with hydrogen and face each other across a gap.", "check_against_measurements": {"summary": "Barriers for holes were compared with 18 photoemission values from three groups, mostly of simple oxides on GaN. A change of insulator within one group's values was 0.63 eV off, against 1.03 eV for predicting no change, but among the metal oxides alone it was hardly better than predicting no change. Barriers for electrons failed the same check (1.6 eV off, no better than no change), and oxynitrides, the interface's own dipole and the other properties are unchecked.", "properties": {"barrier for holes": {"bar": "missed, with an error in a change of 0.63 eV, where 0.5 was allowed and predicting no change gives 1.03", "least_change_taken_as_resolved": "0.65 eV"}}, "failed": {"barrier for electrons": "an error in a change of 1.63 eV, against a bar of 0.50 and 1.60 for predicting no change"}}, "known_limit": "Against 12 measured cases on GaN and SiC, ten of this method's conduction edges were within about 0.8 eV, as often high as low. MgO's was about 3 eV too low, and that of an oxide of Al and Ti 1.5 eV too high. So a change in the barrier for electrons between insulators was no better than predicting none.", "caveats": ["By our own rule, a cell is partly crystallised if its cations' strongest Bragg peak is over half a perfect crystal's. Glassy ones have 0.15 to 0.4 of it, and some lie between.", "The hybrid's gaps of these glasses can miss those of real films by about 2 eV either way. Silica's is 9.9 eV against a measured 8.9 (Afanas'ev and Stesmans, 2000), and MgO's barriers on GaN are 2.3 eV for holes and 0.1 for electrons, against a measured 1.2 and 2.8 (Supardan and colleagues, 2019)."], "quench_ps": 13.8, "partly_crystallised": false, "strongest_bragg_peak_of_the_cations": 0.189, "barriers_ev": {"electrons": 1.539, "holes": 0.081}, "r2scan_gap_at_one_k_point_ev": 1.095, "largest_force_left_ev_angstrom": 0.092, "structure_from_learned_potential": {"lattice_angstrom": [[9.567, 5.524, 0.0], [-9.567, 5.524, 0.0], [0.0, 0.0, 50.131]], "sites_fractional": [["Ga", 0.0037, 0.5027, 0.5589], ["Ga", 0.1702, 0.8323, 0.5575], ["Ga", 0.0059, 1.0, 0.5593], ["Ga", 0.1747, 0.3373, 0.5607], ["Ga", 0.3388, 0.6681, 0.5598], ["Ga", 0.3357, 0.1655, 0.5611], ["Ga", 0.5047, 0.5008, 0.5589], ["Ga", 0.6703, 0.8324, 0.5584], ["Ga", 0.5022, 0.9972, 0.5606], ["Ga", 0.6724, 0.3357, 0.5603], ["Ga", 0.8364, 0.6664, 0.5576], ["Ga", 0.8367, 0.1671, 0.5519], ["N", 0.1719, 0.6656, 0.5465], ["N", 0.3401, 0.0025, 0.5468], ["N", 0.1713, 0.1696, 0.5474], ["N", 0.3376, 0.5018, 0.5462], ["N", 0.5039, 0.8344, 0.5462], ["N", 0.5032, 0.3307, 0.5478], ["N", 0.6695, 0.667, 0.5459], ["N", 0.839, 0.0005, 0.5465], ["N", 0.6681, 0.1665, 0.5472], ["N", 0.8357, 0.498, 0.5456], ["N", 0.0026, 0.8334, 0.5457], ["N", 0.0053, 0.3346, 0.5472], ["Ga", 0.168, 0.6669, 0.5077], ["Ga", 0.3345, 0.0011, 0.508], ["Ga", 0.168, 0.1677, 0.5084], ["Ga", 0.3341, 0.5008, 0.5078], ["Ga", 0.4998, 0.8334, 0.5078], ["Ga", 0.5, 0.3325, 0.5084], ["Ga", 0.6665, 0.6661, 0.5074], ["Ga", 0.8341, 0.9978, 0.5069], ["Ga", 0.6643, 0.1666, 0.5074], ["Ga", 0.8334, 0.4996, 0.5074], ["Ga", 0.0002, 0.8332, 0.5073], ["Ga", 0.0034, 0.336, 0.5072], ["N", 0.0, 0.5, 0.4951], ["N", 0.1667, 0.8333, 0.4951], ["N", 0.0, 0.0, 0.4951], ["N", 0.1667, 0.3333, 0.4951], ["N", 0.3333, 0.6667, 0.4951], ["N", 0.3333, 0.1667, 0.4951], ["N", 0.5, 0.5, 0.4951], ["N", 0.6667, 0.8333, 0.4951], ["N", 0.5, 0.0, 0.4951], ["N", 0.6667, 0.3333, 0.4951], ["N", 0.8333, 0.6667, 0.4951], ["N", 0.8333, 0.1667, 0.4951], ["Ga", 0.0, 0.5, 0.4561], ["Ga", 0.1667, 0.8333, 0.4561], ["Ga", 0.0, 0.0, 0.4561], ["Ga", 0.1667, 0.3333, 0.4561], ["Ga", 0.3333, 0.6667, 0.4561], ["Ga", 0.3333, 0.1667, 0.4561], ["Ga", 0.5, 0.5, 0.4561], ["Ga", 0.6667, 0.8333, 0.4561], ["Ga", 0.5, 0.0, 0.4561], ["Ga", 0.6667, 0.3333, 0.4561], ["Ga", 0.8333, 0.6667, 0.4561], ["Ga", 0.8333, 0.1667, 0.4561], ["N", 0.1667, 0.6667, 0.4433], ["N", 0.3333, 1.0, 0.4433], ["N", 0.1667, 0.1667, 0.4433], ["N", 0.3333, 0.5, 0.4433], ["N", 0.5, 0.8333, 0.4433], ["N", 0.5, 0.3333, 0.4433], ["N", 0.6667, 0.6667, 0.4433], ["N", 0.8333, 1.0, 0.4433], ["N", 0.6667, 0.1667, 0.4433], ["N", 0.8333, 0.5, 0.4433], ["N", 0.0, 0.8333, 0.4433], ["N", 1.0, 0.3333, 0.4433], ["Ga", 0.1667, 0.6667, 0.4043], ["Ga", 0.3333, 1.0, 0.4043], ["Ga", 0.1667, 0.1667, 0.4043], ["Ga", 0.3333, 0.5, 0.4043], ["Ga", 0.5, 0.8333, 0.4043], ["Ga", 0.5, 0.3333, 0.4043], ["Ga", 0.6667, 0.6667, 0.4043], ["Ga", 0.8333, 1.0, 0.4043], ["Ga", 0.6667, 0.1667, 0.4043], ["Ga", 0.8333, 0.5, 0.4043], ["Ga", 0.0, 0.8333, 0.4043], ["Ga", 1.0, 0.3333, 0.4043], ["N", 0.0, 0.5, 0.3915], ["N", 0.1667, 0.8333, 0.3915], ["N", 0.0, 0.0, 0.3915], ["N", 0.1667, 0.3333, 0.3915], ["N", 0.3333, 0.6667, 0.3915], ["N", 0.3333, 0.1667, 0.3915], ["N", 0.5, 0.5, 0.3915], ["N", 0.6667, 0.8333, 0.3915], ["N", 0.5, 0.0, 0.3915], ["N", 0.6667, 0.3333, 0.3915], ["N", 0.8333, 0.6667, 0.3915], ["N", 0.8333, 0.1667, 0.3915], ["Ga", 0.0, 0.5, 0.3525], ["Ga", 0.1667, 0.8333, 0.3525], ["Ga", 0.0, 0.0, 0.3525], ["Ga", 0.1667, 0.3333, 0.3525], ["Ga", 0.3333, 0.6667, 0.3525], ["Ga", 0.3333, 0.1667, 0.3525], ["Ga", 0.5, 0.5, 0.3525], ["Ga", 0.6667, 0.8333, 0.3525], ["Ga", 0.5, 0.0, 0.3525], ["Ga", 0.6667, 0.3333, 0.3525], ["Ga", 0.8333, 0.6667, 0.3525], ["Ga", 0.8333, 0.1667, 0.3525], ["N", 0.1667, 0.6667, 0.3397], ["N", 0.3333, 1.0, 0.3397], ["N", 0.1667, 0.1667, 0.3397], ["N", 0.3333, 0.5, 0.3397], ["N", 0.5, 0.8333, 0.3397], ["N", 0.5, 0.3333, 0.3397], ["N", 0.6667, 0.6667, 0.3397], ["N", 0.8333, 1.0, 0.3397], ["N", 0.6667, 0.1667, 0.3397], ["N", 0.8333, 0.5, 0.3397], ["N", 0.0, 0.8333, 0.3397], ["N", 1.0, 0.3333, 0.3397], ["H", 0.3333, 1.0, 0.3193], ["H", 0.1667, 0.1667, 0.3193], ["H", 0.3333, 0.5, 0.3193], ["H", 0.5, 0.8333, 0.3193], ["H", 0.6667, 0.6667, 0.3193], ["H", 0.6667, 0.1667, 0.3193], ["H", 0.8333, 0.5, 0.3193], ["H", 0.0, 0.8333, 0.3193], ["H", 1.0, 0.3333, 0.3193], ["Ga", 0.9959, 0.4994, 0.0015], ["Ga", 0.1657, 0.8328, 0.9959], ["Ga", 0.9977, 0.9988, 0.9978], ["Ga", 0.1587, 0.3304, 0.0006], ["Ga", 0.3276, 0.6617, 0.0095], ["Ga", 0.3296, 0.1685, 0.0], ["Ga", 0.4939, 0.4987, 0.996], ["Ga", 0.6649, 0.8302, 0.001], ["Ga", 0.4982, 0.0026, 0.9968], ["Ga", 0.6619, 0.3327, 0.001], ["Ga", 0.8314, 0.6641, 1.0], ["Ga", 0.8283, 0.1667, 0.0001], ["N", 0.162, 0.6663, 0.0136], ["N", 0.3305, 0.9987, 0.0112], ["N", 0.1591, 0.1635, 0.0129], ["N", 0.3281, 0.4947, 0.014], ["N", 0.4967, 0.8325, 0.0121], ["N", 0.4963, 0.3355, 0.0126], ["N", 0.6617, 0.6613, 0.0125], ["N", 0.8312, 0.0009, 0.0119], ["N", 0.6628, 0.1645, 0.013], ["N", 0.8307, 0.4991, 0.0133], ["N", 0.0004, 0.8341, 0.0119], ["N", 0.9935, 0.3321, 0.0132], ["Ga", 0.1635, 0.6674, 0.0528], ["Ga", 0.3327, 0.9994, 0.0505], ["Ga", 0.1654, 0.1653, 0.0515], ["Ga", 0.3336, 0.4966, 0.0528], ["Ga", 0.5025, 0.8366, 0.0523], ["Ga", 0.4994, 0.334, 0.0513], ["Ga", 0.6656, 0.6646, 0.0513], ["Ga", 0.8346, 0.0009, 0.0514], ["Ga", 0.6661, 0.1662, 0.0516], ["Ga", 0.8324, 0.5, 0.052], ["Ga", 0.0007, 0.8342, 0.0508], ["Ga", 0.9992, 0.3329, 0.052], ["N", 0.0, 0.5, 0.0646], ["N", 0.1667, 0.8333, 0.0646], ["N", 0.0, 0.0, 0.0646], ["N", 0.1667, 0.3333, 0.0646], ["N", 0.3333, 0.6667, 0.0646], ["N", 0.3333, 0.1667, 0.0646], ["N", 0.5, 0.5, 0.0646], ["N", 0.6667, 0.8333, 0.0646], ["N", 0.5, 0.0, 0.0646], ["N", 0.6667, 0.3333, 0.0646], ["N", 0.8333, 0.6667, 0.0646], ["N", 0.8333, 0.1667, 0.0646], ["Ga", 0.0, 0.5, 0.1036], ["Ga", 0.1667, 0.8333, 0.1036], ["Ga", 0.0, 0.0, 0.1036], ["Ga", 0.1667, 0.3333, 0.1036], ["Ga", 0.3333, 0.6667, 0.1036], ["Ga", 0.3333, 0.1667, 0.1036], ["Ga", 0.5, 0.5, 0.1036], ["Ga", 0.6667, 0.8333, 0.1036], ["Ga", 0.5, 0.0, 0.1036], ["Ga", 0.6667, 0.3333, 0.1036], ["Ga", 0.8333, 0.6667, 0.1036], ["Ga", 0.8333, 0.1667, 0.1036], ["N", 0.1667, 0.6667, 0.1164], ["N", 0.3333, 1.0, 0.1164], ["N", 0.1667, 0.1667, 0.1164], ["N", 0.3333, 0.5, 0.1164], ["N", 0.5, 0.8333, 0.1164], ["N", 0.5, 0.3333, 0.1164], ["N", 0.6667, 0.6667, 0.1164], ["N", 0.8333, 1.0, 0.1164], ["N", 0.6667, 0.1667, 0.1164], ["N", 0.8333, 0.5, 0.1164], ["N", 0.0, 0.8333, 0.1164], ["N", 1.0, 0.3333, 0.1164], ["Ga", 0.1667, 0.6667, 0.1554], ["Ga", 0.3333, 1.0, 0.1554], ["Ga", 0.1667, 0.1667, 0.1554], ["Ga", 0.3333, 0.5, 0.1554], ["Ga", 0.5, 0.8333, 0.1554], ["Ga", 0.5, 0.3333, 0.1554], ["Ga", 0.6667, 0.6667, 0.1554], ["Ga", 0.8333, 1.0, 0.1554], ["Ga", 0.6667, 0.1667, 0.1554], ["Ga", 0.8333, 0.5, 0.1554], ["Ga", 0.0, 0.8333, 0.1554], ["Ga", 1.0, 0.3333, 0.1554], ["N", 0.0, 0.5, 0.1682], ["N", 0.1667, 0.8333, 0.1682], ["N", 0.0, 0.0, 0.1682], ["N", 0.1667, 0.3333, 0.1682], ["N", 0.3333, 0.6667, 0.1682], ["N", 0.3333, 0.1667, 0.1682], ["N", 0.5, 0.5, 0.1682], ["N", 0.6667, 0.8333, 0.1682], ["N", 0.5, 0.0, 0.1682], ["N", 0.6667, 0.3333, 0.1682], ["N", 0.8333, 0.6667, 0.1682], ["N", 0.8333, 0.1667, 0.1682], ["Ga", 0.0, 0.5, 0.2072], ["Ga", 0.1667, 0.8333, 0.2072], ["Ga", 0.0, 0.0, 0.2072], ["Ga", 0.1667, 0.3333, 0.2072], ["Ga", 0.3333, 0.6667, 0.2072], ["Ga", 0.3333, 0.1667, 0.2072], ["Ga", 0.5, 0.5, 0.2072], ["Ga", 0.6667, 0.8333, 0.2072], ["Ga", 0.5, 0.0, 0.2072], ["Ga", 0.6667, 0.3333, 0.2072], ["Ga", 0.8333, 0.6667, 0.2072], ["Ga", 0.8333, 0.1667, 0.2072], ["N", 0.1667, 0.6667, 0.22], ["N", 0.3333, 1.0, 0.22], ["N", 0.1667, 0.1667, 0.22], ["N", 0.3333, 0.5, 0.22], ["N", 0.5, 0.8333, 0.22], ["N", 0.5, 0.3333, 0.22], ["N", 0.6667, 0.6667, 0.22], ["N", 0.8333, 1.0, 0.22], ["N", 0.6667, 0.1667, 0.22], ["N", 0.8333, 0.5, 0.22], ["N", 0.0, 0.8333, 0.22], ["N", 1.0, 0.3333, 0.22], ["H", 0.3333, 1.0, 0.2403], ["H", 0.1667, 0.1667, 0.2403], ["H", 0.3333, 0.5, 0.2403], ["H", 0.5, 0.8333, 0.2403], ["H", 0.6667, 0.6667, 0.2403], ["H", 0.6667, 0.1667, 0.2403], ["H", 0.8333, 0.5, 0.2403], ["H", 0.0, 0.8333, 0.2403], ["H", 1.0, 0.3333, 0.2403], ["Ba", 0.9692, 0.6664, 0.802], ["Ge", 0.2056, 0.9726, 0.6698], ["O", 0.6702, 0.8158, 0.9641], ["Ge", 0.1635, 0.9833, 0.6087], ["N", 0.1076, 0.9047, 0.6404], ["N", 0.1416, 0.3294, 0.963], ["O", 0.6996, 0.0455, 0.6941], ["N", 0.6902, 0.5519, 0.8207], ["Ge", 0.3524, 0.5095, 0.6092], ["Ge", 0.9327, 0.2681, 0.8178], ["O", 0.5598, 0.8529, 0.643], ["O", 0.9669, 0.3686, 0.6538], ["O", 0.0613, 0.9472, 0.8051], ["O", 0.4896, 0.4892, 0.5954], ["O", 0.2851, 0.2767, 0.9164], ["O", 0.6906, 0.3074, 0.6719], ["Ba", 0.3105, 0.0263, 0.9268], ["O", 0.5282, 0.9868, 0.597], ["O", 0.9489, 0.5254, 0.6978], ["N", 0.9495, 0.6962, 0.8559], ["Ba", 0.8403, 0.3658, 0.8821], ["O", 0.0289, 0.4206, 0.8353], ["O", 0.4956, 0.73, 0.8969], ["Ge", 0.6553, 0.1752, 0.949], ["Ge", 0.9999, 0.6684, 0.9468], ["O", 0.1915, 0.6415, 0.7736], ["O", 0.5597, 0.6083, 0.7322], ["O", 0.5805, 0.1488, 0.7638], ["O", 0.2196, 0.8014, 0.8849], ["N", 0.949, 0.6183, 0.9127], ["Ge", 0.3082, 0.7193, 0.8001], ["O", 0.923, 0.7353, 0.7359], ["Ge", 0.6756, 0.8173, 0.8919], ["O", 0.317, 0.1402, 0.5983], ["Ge", 0.8686, 0.0714, 0.6942], ["Ba", 0.8282, 0.8022, 0.6349], ["O", 0.0094, 0.3506, 0.9146], ["N", 0.5196, 0.0073, 0.9595], ["O", 0.9906, 0.2136, 0.7128], ["N", 0.8602, 0.5579, 0.6425], ["O", 0.4816, 0.9022, 0.7341], ["Ba", 0.1811, 0.11, 0.7422], ["O", 0.4004, 0.271, 0.8323], ["O", 0.0868, 0.9385, 0.8924], ["N", 0.4534, 0.497, 0.9594], ["O", 0.7806, 0.9005, 0.7939], ["Ge", 0.7608, 0.6189, 0.8548], ["N", 0.1669, 0.8004, 0.9589], ["Ba", 0.5973, 0.6399, 0.7834], ["O", 0.3259, 0.1508, 0.6694], ["Ge", 0.3932, 0.4582, 0.73], ["O", 0.662, 0.3236, 0.9646], ["O", 0.3716, 0.4947, 0.6431], ["O", 0.6969, 0.3447, 0.5975], ["Ge", 0.8713, 0.4425, 0.6675], ["Ge", 0.5816, 0.3774, 0.8368], ["O", 0.7756, 0.7146, 0.6852], ["O", 0.0279, 0.1474, 0.7748], ["Ba", 0.1624, 0.736, 0.7226], ["Ge", 0.3016, 0.3333, 0.9493], ["Ba", 0.6286, 0.4646, 0.9244], ["O", 0.9642, 0.9756, 0.96], ["O", 0.9964, 0.499, 0.9631], ["Ge", 0.9587, 0.0236, 0.8014], ["Ge", 0.6978, 0.2893, 0.787], ["O", 0.7488, 0.9924, 0.8836], ["N", 0.8389, 0.6661, 0.9618], ["N", 0.8451, 0.2586, 0.7877], ["O", 0.8212, 0.6426, 0.5936], ["O", 0.7384, 0.4405, 0.7701], ["O", 0.6778, 0.8453, 0.5949], ["O", 0.9923, 0.5113, 0.5952], ["O", 0.2925, 0.881, 0.6798], ["Ba", 0.5045, 0.117, 0.702], ["O", 0.8356, 0.2051, 0.9611], ["Ba", 0.4212, 0.735, 0.9442], ["Ge", 0.9043, 0.8156, 0.7078], ["O", 0.4638, 0.8853, 0.7902], ["Ba", 0.5289, 0.7549, 0.6921], ["Ba", 0.2264, 0.9839, 0.8446], ["O", 0.1929, 0.3722, 0.5967], ["Ba", 0.5051, 0.3342, 0.6356], ["N", 0.9618, 0.1334, 0.8298], ["Ba", 0.2555, 0.3515, 0.8113], ["Ba", 0.7445, 0.134, 0.6393], ["Ba", 0.1621, 0.3148, 0.67], ["Ba", 0.0738, 0.3962, 0.7487], ["O", 0.2868, 0.5036, 0.7108], ["O", 0.7815, 0.7964, 0.9165], ["O", 0.2845, 0.9628, 0.7556], ["Ge", 0.0057, 0.3522, 0.9487], ["O", 0.0858, 0.9304, 0.6983], ["Ge", 0.8172, 0.8125, 0.9515], ["N", 0.6512, 0.4419, 0.8704], ["O", 0.4118, 0.3195, 0.7178], ["Ge", 0.0382, 0.758, 0.8883], ["Ge", 0.8429, 0.5095, 0.6086], ["Ba", 0.7558, 0.0349, 0.7534], ["Ba", 0.6566, 0.935, 0.8353], ["O", 0.3871, 0.6301, 0.8143], ["O", 0.3069, 0.1852, 0.9643], ["Ba", 0.7116, 0.4877, 0.7203], ["O", 0.6371, 0.2592, 0.8208], ["N", 0.3645, 0.6749, 0.598], ["Ge", 0.4395, 0.969, 0.762], ["O", 0.7001, 0.7445, 0.8618], ["O", 0.1765, 0.8438, 0.5936], ["O", 0.8551, 0.9396, 0.7178], ["O", 0.6495, 0.2196, 0.9161], ["O", 0.3138, 0.4045, 0.7621], ["Ba", 0.0082, 0.1038, 0.9079], ["Ge", 0.5243, 0.8326, 0.6092], ["Ba", 0.2506, 0.6171, 0.867], ["O", 0.0173, 0.9908, 0.5956], ["O", 0.9186, 0.0598, 0.662], ["O", 0.2347, 0.768, 0.8255], ["Ba", 0.1633, 0.6844, 0.6345]]}, "structure_after_r2scan": {"lattice_angstrom": [[9.567, 5.524, 0.0], [-9.567, 5.524, 0.0], [0.0, 0.0, 50.131]], "sites_fractional": [["Ga", 0.004, 0.5032, 0.5594], ["Ga", 0.1706, 0.8323, 0.558], ["Ga", 0.0064, 0.9999, 0.5596], ["Ga", 0.1749, 0.337, 0.561], ["Ga", 0.3389, 0.668, 0.5603], ["Ga", 0.3359, 0.1653, 0.5615], ["Ga", 0.5049, 0.5007, 0.5593], ["Ga", 0.6701, 0.8323, 0.5591], ["Ga", 0.5021, 0.997, 0.5611], ["Ga", 0.6728, 0.3361, 0.5608], ["Ga", 0.837, 0.6668, 0.5581], ["Ga", 0.8367, 0.1669, 0.5528], ["N", 0.1722, 0.6659, 0.5467], ["N", 0.3402, 0.0025, 0.547], ["N", 0.1718, 0.1696, 0.5474], ["N", 0.338, 0.5019, 0.5464], ["N", 0.5042, 0.8343, 0.5465], ["N", 0.5035, 0.3309, 0.5481], ["N", 0.6699, 0.6673, 0.5463], ["N", 0.8389, 0.0003, 0.5468], ["N", 0.6682, 0.1666, 0.5475], ["N", 0.836, 0.4983, 0.5459], ["N", 0.0032, 0.8333, 0.5458], ["N", 0.0053, 0.3347, 0.5474], ["Ga", 0.168, 0.6669, 0.5079], ["Ga", 0.3346, 0.0011, 0.5083], ["Ga", 0.1681, 0.1677, 0.5085], ["Ga", 0.3341, 0.5008, 0.5081], ["Ga", 0.4998, 0.8332, 0.5081], ["Ga", 0.4999, 0.3326, 0.5087], ["Ga", 0.6666, 0.6662, 0.5077], ["Ga", 0.8341, 0.998, 0.5072], ["Ga", 0.6643, 0.1666, 0.5077], ["Ga", 0.8333, 0.4997, 0.5077], ["Ga", 0.0003, 0.833, 0.5075], ["Ga", 0.0032, 0.3358, 0.5076], ["N", 0.0, 0.5, 0.4951], ["N", 0.1667, 0.8333, 0.4951], ["N", 0.0, 0.0, 0.4951], ["N", 0.1667, 0.3333, 0.4951], ["N", 0.3333, 0.6667, 0.4951], ["N", 0.3333, 0.1667, 0.4951], ["N", 0.5, 0.5, 0.4951], ["N", 0.6667, 0.8333, 0.4951], ["N", 0.5, 0.0, 0.4951], ["N", 0.6667, 0.3333, 0.4951], ["N", 0.8333, 0.6667, 0.4951], ["N", 0.8333, 0.1667, 0.4951], ["Ga", 0.0, 0.5, 0.4561], ["Ga", 0.1667, 0.8333, 0.4561], ["Ga", 0.0, 0.0, 0.4561], ["Ga", 0.1667, 0.3333, 0.4561], ["Ga", 0.3333, 0.6667, 0.4561], ["Ga", 0.3333, 0.1667, 0.4561], ["Ga", 0.5, 0.5, 0.4561], ["Ga", 0.6667, 0.8333, 0.4561], ["Ga", 0.5, 0.0, 0.4561], ["Ga", 0.6667, 0.3333, 0.4561], ["Ga", 0.8333, 0.6667, 0.4561], ["Ga", 0.8333, 0.1667, 0.4561], ["N", 0.1667, 0.6667, 0.4433], ["N", 0.3333, 1.0, 0.4433], ["N", 0.1667, 0.1667, 0.4433], ["N", 0.3333, 0.5, 0.4433], ["N", 0.5, 0.8333, 0.4433], ["N", 0.5, 0.3333, 0.4433], ["N", 0.6667, 0.6667, 0.4433], ["N", 0.8333, 1.0, 0.4433], ["N", 0.6667, 0.1667, 0.4433], ["N", 0.8333, 0.5, 0.4433], ["N", 0.0, 0.8333, 0.4433], ["N", 1.0, 0.3333, 0.4433], ["Ga", 0.1667, 0.6667, 0.4043], ["Ga", 0.3333, 1.0, 0.4043], ["Ga", 0.1667, 0.1667, 0.4043], ["Ga", 0.3333, 0.5, 0.4043], ["Ga", 0.5, 0.8333, 0.4043], ["Ga", 0.5, 0.3333, 0.4043], ["Ga", 0.6667, 0.6667, 0.4043], ["Ga", 0.8333, 1.0, 0.4043], ["Ga", 0.6667, 0.1667, 0.4043], ["Ga", 0.8333, 0.5, 0.4043], ["Ga", 0.0, 0.8333, 0.4043], ["Ga", 1.0, 0.3333, 0.4043], ["N", 0.0, 0.5, 0.3915], ["N", 0.1667, 0.8333, 0.3915], ["N", 0.0, 0.0, 0.3915], ["N", 0.1667, 0.3333, 0.3915], ["N", 0.3333, 0.6667, 0.3915], ["N", 0.3333, 0.1667, 0.3915], ["N", 0.5, 0.5, 0.3915], ["N", 0.6667, 0.8333, 0.3915], ["N", 0.5, 0.0, 0.3915], ["N", 0.6667, 0.3333, 0.3915], ["N", 0.8333, 0.6667, 0.3915], ["N", 0.8333, 0.1667, 0.3915], ["Ga", 0.0, 0.5, 0.3525], ["Ga", 0.1667, 0.8333, 0.3525], ["Ga", 0.0, 0.0, 0.3525], ["Ga", 0.1667, 0.3333, 0.3525], ["Ga", 0.3333, 0.6667, 0.3525], ["Ga", 0.3333, 0.1667, 0.3525], ["Ga", 0.5, 0.5, 0.3525], ["Ga", 0.6667, 0.8333, 0.3525], ["Ga", 0.5, 0.0, 0.3525], ["Ga", 0.6667, 0.3333, 0.3525], ["Ga", 0.8333, 0.6667, 0.3525], ["Ga", 0.8333, 0.1667, 0.3525], ["N", 0.1667, 0.6667, 0.3397], ["N", 0.3333, 1.0, 0.3397], ["N", 0.1667, 0.1667, 0.3397], ["N", 0.3333, 0.5, 0.3397], ["N", 0.5, 0.8333, 0.3397], ["N", 0.5, 0.3333, 0.3397], ["N", 0.6667, 0.6667, 0.3397], ["N", 0.8333, 1.0, 0.3397], ["N", 0.6667, 0.1667, 0.3397], ["N", 0.8333, 0.5, 0.3397], ["N", 0.0, 0.8333, 0.3397], ["N", 1.0, 0.3333, 0.3397], ["H", 0.3333, 1.0, 0.3193], ["H", 0.1667, 0.1667, 0.3193], ["H", 0.3333, 0.5, 0.3193], ["H", 0.5, 0.8333, 0.3193], ["H", 0.6667, 0.6667, 0.3193], ["H", 0.6667, 0.1667, 0.3193], ["H", 0.8333, 0.5, 0.3193], ["H", 0.0, 0.8333, 0.3193], ["H", 1.0, 0.3333, 0.3193], ["Ga", 0.9953, 0.4999, 0.0016], ["Ga", 0.165, 0.8338, 0.9962], ["Ga", 0.997, 0.9991, 0.9978], ["Ga", 0.1582, 0.3307, 0.0007], ["Ga", 0.3269, 0.6621, 0.0094], ["Ga", 0.3293, 0.169, 0.0001], ["Ga", 0.4936, 0.4992, 0.9962], ["Ga", 0.6644, 0.831, 0.001], ["Ga", 0.4981, 0.0035, 0.997], ["Ga", 0.6616, 0.3332, 0.001], ["Ga", 0.8307, 0.6648, 0.0001], ["Ga", 0.8281, 0.1676, 0.0001], ["N", 0.1614, 0.6666, 0.0137], ["N", 0.3303, 0.9996, 0.0114], ["N", 0.1587, 0.1639, 0.0129], ["N", 0.3275, 0.4952, 0.014], ["N", 0.4964, 0.8329, 0.0122], ["N", 0.4962, 0.3359, 0.0127], ["N", 0.6613, 0.6623, 0.0126], ["N", 0.8309, 0.0018, 0.012], ["N", 0.6632, 0.1655, 0.0132], ["N", 0.8303, 0.4997, 0.0134], ["N", 0.9997, 0.8349, 0.0121], ["N", 0.9932, 0.3327, 0.0134], ["Ga", 0.1635, 0.6674, 0.0527], ["Ga", 0.3327, 0.9998, 0.0505], ["Ga", 0.1652, 0.1651, 0.0514], ["Ga", 0.3335, 0.4967, 0.0526], ["Ga", 0.5024, 0.8366, 0.0522], ["Ga", 0.4993, 0.3339, 0.0512], ["Ga", 0.6656, 0.6647, 0.0512], ["Ga", 0.8345, 0.0011, 0.0512], ["Ga", 0.6662, 0.1665, 0.0516], ["Ga", 0.8322, 0.5001, 0.052], ["Ga", 0.0006, 0.8343, 0.0508], ["Ga", 0.9991, 0.3329, 0.052], ["N", 0.0, 0.5, 0.0646], ["N", 0.1667, 0.8333, 0.0646], ["N", 0.0, 0.0, 0.0646], ["N", 0.1667, 0.3333, 0.0646], ["N", 0.3333, 0.6667, 0.0646], ["N", 0.3333, 0.1667, 0.0646], ["N", 0.5, 0.5, 0.0646], ["N", 0.6667, 0.8333, 0.0646], ["N", 0.5, 0.0, 0.0646], ["N", 0.6667, 0.3333, 0.0646], ["N", 0.8333, 0.6667, 0.0646], ["N", 0.8333, 0.1667, 0.0646], ["Ga", 0.0, 0.5, 0.1036], ["Ga", 0.1667, 0.8333, 0.1036], ["Ga", 0.0, 0.0, 0.1036], ["Ga", 0.1667, 0.3333, 0.1036], ["Ga", 0.3333, 0.6667, 0.1036], ["Ga", 0.3333, 0.1667, 0.1036], ["Ga", 0.5, 0.5, 0.1036], ["Ga", 0.6667, 0.8333, 0.1036], ["Ga", 0.5, 0.0, 0.1036], ["Ga", 0.6667, 0.3333, 0.1036], ["Ga", 0.8333, 0.6667, 0.1036], ["Ga", 0.8333, 0.1667, 0.1036], ["N", 0.1667, 0.6667, 0.1164], ["N", 0.3333, 1.0, 0.1164], ["N", 0.1667, 0.1667, 0.1164], ["N", 0.3333, 0.5, 0.1164], ["N", 0.5, 0.8333, 0.1164], ["N", 0.5, 0.3333, 0.1164], ["N", 0.6667, 0.6667, 0.1164], ["N", 0.8333, 1.0, 0.1164], ["N", 0.6667, 0.1667, 0.1164], ["N", 0.8333, 0.5, 0.1164], ["N", 0.0, 0.8333, 0.1164], ["N", 1.0, 0.3333, 0.1164], ["Ga", 0.1667, 0.6667, 0.1554], ["Ga", 0.3333, 1.0, 0.1554], ["Ga", 0.1667, 0.1667, 0.1554], ["Ga", 0.3333, 0.5, 0.1554], ["Ga", 0.5, 0.8333, 0.1554], ["Ga", 0.5, 0.3333, 0.1554], ["Ga", 0.6667, 0.6667, 0.1554], ["Ga", 0.8333, 1.0, 0.1554], ["Ga", 0.6667, 0.1667, 0.1554], ["Ga", 0.8333, 0.5, 0.1554], ["Ga", 0.0, 0.8333, 0.1554], ["Ga", 1.0, 0.3333, 0.1554], ["N", 0.0, 0.5, 0.1682], ["N", 0.1667, 0.8333, 0.1682], ["N", 0.0, 0.0, 0.1682], ["N", 0.1667, 0.3333, 0.1682], ["N", 0.3333, 0.6667, 0.1682], ["N", 0.3333, 0.1667, 0.1682], ["N", 0.5, 0.5, 0.1682], ["N", 0.6667, 0.8333, 0.1682], ["N", 0.5, 0.0, 0.1682], ["N", 0.6667, 0.3333, 0.1682], ["N", 0.8333, 0.6667, 0.1682], ["N", 0.8333, 0.1667, 0.1682], ["Ga", 0.0, 0.5, 0.2072], ["Ga", 0.1667, 0.8333, 0.2072], ["Ga", 0.0, 0.0, 0.2072], ["Ga", 0.1667, 0.3333, 0.2072], ["Ga", 0.3333, 0.6667, 0.2072], ["Ga", 0.3333, 0.1667, 0.2072], ["Ga", 0.5, 0.5, 0.2072], ["Ga", 0.6667, 0.8333, 0.2072], ["Ga", 0.5, 0.0, 0.2072], ["Ga", 0.6667, 0.3333, 0.2072], ["Ga", 0.8333, 0.6667, 0.2072], ["Ga", 0.8333, 0.1667, 0.2072], ["N", 0.1667, 0.6667, 0.22], ["N", 0.3333, 1.0, 0.22], ["N", 0.1667, 0.1667, 0.22], ["N", 0.3333, 0.5, 0.22], ["N", 0.5, 0.8333, 0.22], ["N", 0.5, 0.3333, 0.22], ["N", 0.6667, 0.6667, 0.22], ["N", 0.8333, 1.0, 0.22], ["N", 0.6667, 0.1667, 0.22], ["N", 0.8333, 0.5, 0.22], ["N", 0.0, 0.8333, 0.22], ["N", 1.0, 0.3333, 0.22], ["H", 0.3333, 1.0, 0.2403], ["H", 0.1667, 0.1667, 0.2403], ["H", 0.3333, 0.5, 0.2403], ["H", 0.5, 0.8333, 0.2403], ["H", 0.6667, 0.6667, 0.2403], ["H", 0.6667, 0.1667, 0.2403], ["H", 0.8333, 0.5, 0.2403], ["H", 0.0, 0.8333, 0.2403], ["H", 1.0, 0.3333, 0.2403], ["Ba", 0.9698, 0.6697, 0.8033], ["Ge", 0.2027, 0.9773, 0.6708], ["O", 0.6689, 0.8155, 0.9643], ["Ge", 0.1638, 0.9833, 0.6091], ["N", 0.1087, 0.9077, 0.641], ["N", 0.1414, 0.3304, 0.9632], ["O", 0.703, 0.057, 0.694], ["N", 0.688, 0.5544, 0.8216], ["Ge", 0.3516, 0.5079, 0.6096], ["Ge", 0.94, 0.2777, 0.8191], ["O", 0.5571, 0.8533, 0.6438], ["O", 0.9681, 0.3701, 0.6556], ["O", 0.0618, 0.9515, 0.806], ["O", 0.4906, 0.4899, 0.5957], ["O", 0.287, 0.2791, 0.9165], ["O", 0.6899, 0.3103, 0.6725], ["Ba", 0.3137, 0.0281, 0.9261], ["O", 0.5262, 0.9858, 0.5975], ["O", 0.9485, 0.53, 0.6985], ["N", 0.9494, 0.702, 0.8567], ["Ba", 0.8426, 0.3724, 0.8821], ["O", 0.0283, 0.4292, 0.8374], ["O", 0.4958, 0.7353, 0.8977], ["Ge", 0.6544, 0.1749, 0.949], ["Ge", 0.0011, 0.6703, 0.947], ["O", 0.1946, 0.649, 0.7745], ["O", 0.5654, 0.6131, 0.7333], ["O", 0.5878, 0.1559, 0.7653], ["O", 0.2214, 0.8074, 0.8859], ["N", 0.952, 0.6202, 0.9131], ["Ge", 0.3105, 0.7266, 0.801], ["O", 0.9244, 0.7434, 0.737], ["Ge", 0.6755, 0.8204, 0.8924], ["O", 0.3175, 0.1411, 0.5987], ["Ge", 0.8683, 0.0746, 0.6949], ["Ba", 0.8289, 0.8021, 0.6358], ["O", 0.0096, 0.3533, 0.9148], ["N", 0.5195, 0.0078, 0.9599], ["O", 0.9931, 0.2113, 0.7145], ["N", 0.8627, 0.5596, 0.643], ["O", 0.4927, 0.9102, 0.7355], ["Ba", 0.1831, 0.1147, 0.7433], ["O", 0.402, 0.2678, 0.8335], ["O", 0.0851, 0.9406, 0.8942], ["N", 0.4537, 0.4976, 0.9598], ["O", 0.7843, 0.9125, 0.7954], ["Ge", 0.76, 0.6232, 0.8555], ["N", 0.168, 0.8015, 0.9595], ["Ba", 0.6026, 0.6508, 0.7845], ["O", 0.3221, 0.156, 0.6704], ["Ge", 0.4003, 0.4607, 0.7313], ["O", 0.6617, 0.3237, 0.9647], ["O", 0.3716, 0.4933, 0.6434], ["O", 0.6977, 0.346, 0.5979], ["Ge", 0.8709, 0.4444, 0.6684], ["Ge", 0.5833, 0.38, 0.8376], ["O", 0.7772, 0.7117, 0.6857], ["O", 0.0355, 0.1566, 0.7761], ["Ba", 0.1598, 0.7414, 0.7241], ["Ge", 0.3025, 0.3339, 0.9494], ["Ba", 0.6292, 0.467, 0.9246], ["O", 0.9625, 0.9757, 0.9603], ["O", 0.9952, 0.4997, 0.9635], ["Ge", 0.9638, 0.0331, 0.8028], ["Ge", 0.7053, 0.2969, 0.7884], ["O", 0.7499, 0.9963, 0.8847], ["N", 0.839, 0.6667, 0.9621], ["N", 0.8551, 0.2707, 0.7887], ["O", 0.8249, 0.6449, 0.594], ["O", 0.7436, 0.4482, 0.7716], ["O", 0.6771, 0.8452, 0.5956], ["O", 0.9942, 0.5123, 0.5956], ["O", 0.2892, 0.8865, 0.6815], ["Ba", 0.5032, 0.1213, 0.7031], ["O", 0.8356, 0.2062, 0.9615], ["Ba", 0.4175, 0.7348, 0.9442], ["Ge", 0.9014, 0.8184, 0.7085], ["O", 0.4654, 0.8926, 0.7915], ["Ba", 0.5369, 0.7635, 0.6944], ["Ba", 0.2242, 0.9888, 0.8458], ["O", 0.1927, 0.3693, 0.597], ["Ba", 0.5058, 0.3346, 0.6365], ["N", 0.9719, 0.145, 0.8312], ["Ba", 0.2648, 0.3582, 0.8129], ["Ba", 0.7477, 0.1371, 0.64], ["Ba", 0.1641, 0.315, 0.6713], ["Ba", 0.0827, 0.4025, 0.7499], ["O", 0.2926, 0.5021, 0.7116], ["O", 0.7786, 0.7939, 0.9167], ["O", 0.2935, 0.9722, 0.7551], ["Ge", 0.0054, 0.3536, 0.9489], ["O", 0.0815, 0.9374, 0.6989], ["Ge", 0.8159, 0.812, 0.9515], ["N", 0.6508, 0.4459, 0.8713], ["O", 0.421, 0.3216, 0.72], ["Ge", 0.0386, 0.7616, 0.889], ["Ge", 0.8446, 0.5106, 0.6091], ["Ba", 0.7646, 0.0469, 0.7547], ["Ba", 0.6572, 0.9428, 0.8363], ["O", 0.3888, 0.6374, 0.8155], ["O", 0.3076, 0.1853, 0.9644], ["Ba", 0.7149, 0.4906, 0.7219], ["O", 0.6436, 0.2643, 0.8221], ["N", 0.3637, 0.6739, 0.5986], ["Ge", 0.4469, 0.9769, 0.7628], ["O", 0.6988, 0.7484, 0.8622], ["O", 0.1774, 0.8439, 0.594], ["O", 0.8398, 0.9337, 0.7177], ["O", 0.6489, 0.2184, 0.9161], ["O", 0.3216, 0.4102, 0.7634], ["Ba", 0.0063, 0.1063, 0.9086], ["Ge", 0.5232, 0.8323, 0.61], ["Ba", 0.2515, 0.6248, 0.867], ["O", 0.0177, 0.9903, 0.5957], ["O", 0.9187, 0.0606, 0.6629], ["O", 0.2359, 0.7745, 0.8263], ["Ba", 0.1644, 0.6871, 0.6358]]}, "definitions": "The barrier for holes is the channel's valence edge less the insulator's, and that for electrons is the insulator's conduction edge less the channel's. By our own rule, the glass's valence edge passes over one filled level for every 20 anions, which in oxides usually puts it 0.2 to 0.7 eV under the highest, and with nitrogen can put it further. Its conduction edge passes over up to as many empty levels that are spread over fewer than ten atoms.", "run_times": ["r²SCAN and HSE06 on the channel's crystal (4 atoms): 11 s on 16 vCPUs (Intel Xeon).", "melt, quench and vibrations of the glass with PET-MAD, 6 runs (104 atoms): 1,590 to 1,900 s each on 4 vCPUs (AMD EPYC).", "r²SCAN relaxation of the glass in the DFT code, 5 runs (104 atoms): 403 to 1,474 s each on 16 vCPUs (AMD EPYC, Intel Xeon).", "levels of the glass in the DFT code, once with HSE06 and twice with dielectric-dependent PBE0, 5 runs (104 atoms): 392 to 840 s each on 16 vCPUs (AMD EPYC, Intel Xeon).", "r²SCAN relaxation of the glass in the DFT code, with no result: 1,217 s on 16 vCPUs (Intel Xeon).", "melt and quench of the insulator on the channel with PET-MAD, 10 runs (285 atoms): 791 to 2,849 s each on 16 vCPUs (AMD EPYC, Intel Xeon).", "r²SCAN relaxation of the stack in the DFT code, 10 runs (375 atoms): 544 to 3,599 s each on 16 vCPUs (AMD EPYC, Intel Xeon)."]}